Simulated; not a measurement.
{"material": "amorphous SiO₂/largely crystalline HfO₂ with an oxide layer of 75% W and 25% Nb", "family": "dipole layers between amorphous silica and largely crystalline hafnia", "design": {"dopant": "W", "codopant": "Nb", "share": 25}, "added_cations_1e14_per_cm2": {"Nb": 1.81, "W": 5.44}, "method": "Learned potentials made this structure. NEP89 quenched the two films, and PET-MAD relaxed them, and then, with every mass set to 25 u, melted the middle of the stack at 5000 K, held it at 3200 K for 4.5 ps, cooled it to 1400 K in 9 ps and then to 100 K, and relaxed it. r²SCAN at 500 eV (PAW, Γ point, dipole correction) then relaxed it for up to 12 steps, towards 0.12 eV/Å. Atoms tagged 0 stayed where the potentials put them, and those tagged 2 moved as one body. The undoped stacks' and crystalline oxides' values were calculated beforehand in the DFT code, with the same PAW files. A threshold shift is the vacuum step of a blank, which is the same stack with a layer of HfO₂, less this stack's.", "check_against_measurements": "This method missed its check: for six elements, differences between mean shifts were 0.32 V off, where 0.25 was allowed and predicting no change gives 0.44. That supports a large change's direction, and not its size. The other quantities are unchecked. No measured shift was compared for Nb. No measured shift was compared for W.", "limits": "There is no silicon channel, gate metal or fixed charge, and the layer was put at the interface by hand. The potentials have no explicit long-range electrostatics. PET-MAD's energies favour large dipoles more than r²SCAN's do, so it probably exaggerates differences between layers. The slab's free faces can set its gap. The melt's height is fixed by an assumed volume for each oxide, which the added thickness mostly repeats.", "note": "This is one small glass. Its step scatters from glass to glass by 0.6 to 1.2 V, depending on the layer, so only the mean of many is a prediction. A state's shares are as the DFT code divides it among the atoms, and another division would give other shares.", "zero_of_the_shifts": "The blank only adds HfO₂ to HfO₂, which should shift nothing, yet its vacuum step lies 0.26 ± 0.05 V from that of the stack with no layer, for an unknown cause. So the zero of these shifts is unsure by about that much, and those from the blank were mostly more negative than the measured ones. This layer's mean shift is negative from the blank and positive from the stack with no layer, so the calculation doesn't show which way it moves a threshold.", "threshold_shift_of_all_cells_V": {"mean": -0.154, "standard_error": 0.077, "cells": 127, "mean_from_the_stack_with_no_layer": 0.11}, "r2SCAN": {"vacuum_step_hafnia_less_silica_eV": -1.387, "slab_gap_eV": 2.728, "highest_filled_state_shares": {"Si": 0.0, "O": 0.96, "Hf": 0.04, "W": 0.0, "Nb": 0.0}, "lowest_empty_state_shares": {"Si": 0.02, "O": 0.36, "Hf": 0.01, "W": 0.48, "Nb": 0.13}, "threshold_shift_V": -0.24, "largest_force_left_eV_per_angstrom": 0.372, "dopants": {"Nb": {"effective_coordination_number": 5.18, "oxygen_bond_angstrom": 1.944, "share_of_its_oxygens_on_Si": 0.18, "share_of_its_oxygens_on_Hf": 0.55}, "W": {"effective_coordination_number": 3.99, "oxygen_bond_angstrom": 1.805, "share_of_its_oxygens_on_Si": 0.2, "share_of_its_oxygens_on_Hf": 0.44}}, "Si_O_Si_bridges": 44, "oxygens_on_one_Si": 8, "O_O_bonds": 0}, "structure_from_the_learned_potentials": {"cell_angstrom": [10.5, 10.5, 31.0], "elements": "Si Si O O Si O O Si O Si Si Si O O O O Si Si O O O O Si O O O O O Si O Si O O O O O Si O Si O Si O O O O O O O O O Si O Si Si Si Si O Si O O O O O Si Si O O O O O O Si O O O O O O Hf O O O O O Hf O O Hf O Hf O O Hf O O O Hf Hf O Hf Hf O O Hf O O O O Hf Hf O Hf Hf Hf O O O O Hf O O O O O O O Hf O Hf Hf O O Hf O O O O Hf Hf Hf O Hf O O O O W O O W O W W O O O O O O O O O W O O Nb O O W Nb O O O O O", "tags": "1001111011100101110100101010010110101001110001111110100011100001001110101122122121122222211111211212222112122221212111122211111121222121212111221111111111111111111111111111111", "positions_angstrom": [[4.336, 2.425, 13.603], [10.06, 7.42, 6.565], [2.42, 7.739, 7.704], [3.564, 8.363, 10.147], [9.57, 0.332, 13.78], [0.859, 3.352, 9.832], [4.743, 5.457, 12.585], [6.4, 3.985, 7.112], [5.276, 10.235, 10.668], [9.772, 3.231, 13.674], [7.294, 1.686, 12.866], [7.18, 6.887, 6.259], [9.618, 8.591, 7.617], [3.862, 9.243, 12.612], [2.889, 2.609, 8.628], [0.59, 9.549, 10.042], [10.316, 4.04, 10.799], [7.567, 4.39, 9.945], [6.654, 5.325, 6.169], [10.372, 5.64, 10.492], [2.307, 5.9, 5.908], [6.117, 7.909, 5.528], [4.876, 4.246, 11.477], [0.992, 3.598, 7.102], [4.06, 4.621, 10.173], [8.722, 7.001, 5.7], [9.252, 8.103, 10.877], [6.251, 1.048, 8.676], [8.091, 9.01, 7.982], [7.076, 5.489, 13.845], [3.432, 8.661, 8.554], [2.612, 0.334, 10.881], [8.243, 2.99, 13.143], [0.709, 1.144, 8.549], [6.345, 3.885, 10.893], [4.889, 4.062, 7.681], [9.147, 6.527, 11.12], [2.571, 5.163, 8.382], [4.986, 8.916, 6.154], [0.849, 8.189, 12.431], [1.628, 0.151, 9.524], [10.017, 10.371, 12.284], [0.806, 8.001, 5.661], [0.138, 6.085, 7.326], [6.625, 2.439, 6.531], [10.321, 0.84, 21.228], [7.241, 1.191, 11.286], [9.472, 6.332, 12.714], [8.85, 3.508, 10.355], [7.807, 5.931, 10.443], [0.425, 6.839, 13.262], [2.778, 10.134, 8.547], [10.422, 9.075, 11.42], [1.266, 2.675, 8.437], [3.678, 4.028, 8.748], [6.469, 0.862, 7.051], [4.138, 2.92, 12.066], [3.818, 9.717, 11.041], [5.875, 1.946, 13.605], [7.447, 4.266, 8.311], [7.717, 10.283, 6.995], [4.834, 8.659, 7.76], [3.55, 8.438, 5.467], [6.672, 0.268, 10.05], [1.484, 5.181, 7.156], [7.299, 7.582, 7.745], [0.108, 3.662, 12.342], [7.69, 9.617, 9.47], [7.97, 0.477, 13.711], [5.354, 0.035, 6.126], [5.125, 9.808, 15.224], [2.321, 7.546, 6.089], [4.237, 7.212, 14.383], [7.374, 2.594, 20.275], [3.647, 4.308, 25.482], [6.092, 7.802, 25.53], [2.826, 4.098, 18.243], [6.412, 6.05, 23.718], [7.529, 0.802, 23.998], [1.967, 2.423, 20.028], [3.691, 6.047, 23.521], [2.389, 9.601, 19.886], [10.343, 7.797, 21.813], [8.946, 9.55, 23.521], [7.53, 4.301, 24.004], [8.9, 7.802, 25.478], [3.646, 0.803, 25.473], [2.281, 7.799, 23.999], [6.087, 0.798, 25.522], [1.238, 7.834, 20.326], [2.56, 0.752, 21.944], [6.762, 7.644, 18.02], [9.159, 9.526, 21.399], [8.672, 5.947, 16.466], [8.894, 0.804, 25.474], [2.543, 7.833, 21.887], [3.176, 5.495, 14.337], [10.194, 6.05, 25.107], [7.793, 7.793, 21.835], [2.281, 4.301, 24.004], [4.946, 9.548, 25.101], [6.411, 2.552, 23.715], [1.166, 9.551, 23.72], [9.126, 2.432, 21.384], [5.414, 6.013, 19.84], [6.091, 4.297, 25.533], [10.259, 4.083, 21.134], [8.94, 2.555, 23.521], [4.943, 6.049, 25.109], [2.277, 0.802, 24.002], [3.69, 2.558, 23.523], [9.27, 6.043, 21.419], [7.532, 7.8, 24.003], [3.598, 2.415, 21.396], [1.162, 6.05, 23.712], [7.721, 9.558, 19.982], [7.202, 4.08, 18.345], [7.793, 4.437, 21.872], [1.409, 4.52, 19.821], [8.898, 4.308, 25.479], [3.694, 9.548, 23.517], [1.16, 2.551, 23.712], [7.805, 0.724, 21.876], [5.026, 7.787, 21.594], [3.8, 3.63, 14.497], [2.609, 6.216, 19.891], [0.962, 0.533, 19.392], [5.088, 4.12, 21.346], [10.193, 9.55, 25.108], [3.964, 6.02, 21.364], [0.842, 7.798, 25.529], [0.837, 0.802, 25.531], [4.943, 2.551, 25.108], [5.028, 0.841, 21.648], [0.841, 4.298, 25.529], [2.539, 4.341, 21.726], [3.65, 7.801, 25.472], [3.84, 9.595, 21.381], [10.192, 2.551, 25.106], [6.494, 7.873, 20.15], [0.134, 6.174, 19.899], [6.426, 0.653, 20.197], [6.417, 9.549, 23.71], [8.94, 6.052, 23.521], [0.188, 7.152, 14.837], [2.326, 9.212, 15.454], [5.994, 6.792, 13.548], [0.412, 10.094, 17.479], [7.854, 6.083, 19.986], [8.123, 2.471, 18.058], [2.288, 1.149, 17.819], [3.513, 2.437, 18.077], [3.683, 9.784, 14.364], [0.36, 7.295, 17.227], [6.748, 7.753, 15.124], [9.937, 9.724, 14.894], [9.651, 2.052, 19.039], [6.998, 1.094, 18.174], [4.646, 2.086, 19.513], [10.117, 4.323, 14.876], [4.541, 2.361, 16.715], [10.4, 9.289, 19.786], [0.109, 5.534, 16.292], [5.673, 5.55, 16.452], [1.896, 5.463, 15.889], [0.538, 8.882, 16.18], [10.299, 1.746, 14.122], [0.223, 4.594, 17.772], [6.982, 6.66, 16.561], [6.66, 4.55, 20.232], [1.693, 5.846, 13.135], [5.219, 9.529, 19.817], [3.433, 1.057, 13.986], [8.583, 2.518, 16.417], [6.565, 7.785, 12.278]]}, "structure_after_r2SCAN": {"cell_angstrom": [10.5, 10.5, 31.0], "elements": "Si Si O O Si O O Si O Si Si Si O O O O Si Si O O O O Si O O O O O Si O Si O O O O O Si O Si O Si O O O O O O O O O Si O Si Si Si Si O Si O O O O O Si Si O O O O O O Si O O O O O O Hf O O O O O Hf O O Hf O Hf O O Hf O O O Hf Hf O Hf Hf O O Hf O O O O Hf Hf O Hf Hf Hf O O O O Hf O O O O O O O Hf O Hf Hf O O Hf O O O O Hf Hf Hf O Hf O O O O W O O W O W W O O O O O O O O O W O O Nb O O W Nb O O O O O", "tags": "1001111011100101110100101010010110101001110001111110100011100001001110101122122121122222211111211212222112122221212111122211111121222121212111221111111111111111111111111111111", "positions_angstrom": [[4.279, 2.066, 13.586], [10.06, 7.42, 6.565], [2.42, 7.739, 7.704], [3.539, 8.312, 10.121], [9.595, 0.114, 13.749], [0.886, 3.276, 9.859], [4.742, 5.177, 12.658], [6.4, 3.985, 7.112], [5.218, 10.207, 10.618], [9.76, 3.001, 13.621], [7.273, 1.466, 12.899], [7.18, 6.887, 6.259], [9.618, 8.591, 7.617], [3.846, 9.076, 12.534], [2.889, 2.609, 8.628], [0.598, 9.456, 9.992], [10.29, 3.92, 10.78], [7.552, 4.303, 9.947], [6.654, 5.325, 6.169], [10.371, 5.506, 10.415], [2.307, 5.9, 5.908], [6.117, 7.909, 5.528], [4.85, 3.995, 11.485], [0.992, 3.598, 7.102], [4.013, 4.499, 10.231], [8.722, 7.001, 5.7], [9.28, 7.973, 10.859], [6.251, 1.048, 8.676], [8.091, 9.01, 7.982], [7.246, 5.459, 13.349], [3.432, 8.661, 8.554], [2.56, 0.269, 10.89], [8.211, 2.779, 13.169], [0.709, 1.144, 8.549], [6.32, 3.754, 10.849], [4.889, 4.062, 7.681], [9.187, 6.396, 11.098], [2.571, 5.163, 8.382], [4.986, 8.916, 6.154], [0.942, 7.983, 12.346], [1.602, 0.116, 9.517], [10.082, 10.178, 12.267], [0.806, 8.001, 5.661], [0.138, 6.085, 7.326], [6.625, 2.439, 6.531], [10.078, 0.159, 20.998], [7.219, 1.071, 11.301], [9.601, 6.159, 12.661], [8.828, 3.394, 10.324], [7.809, 5.824, 10.484], [0.557, 6.639, 13.211], [2.778, 10.134, 8.547], [10.492, 8.911, 11.376], [1.266, 2.675, 8.437], [3.678, 4.028, 8.748], [6.469, 0.862, 7.051], [4.194, 2.62, 12.033], [3.779, 9.658, 11.03], [5.86, 1.701, 13.652], [7.447, 4.266, 8.311], [7.717, 10.283, 6.995], [4.834, 8.659, 7.76], [3.55, 8.438, 5.467], [6.632, 0.217, 10.036], [1.484, 5.181, 7.156], [7.299, 7.582, 7.745], [0.071, 3.498, 12.308], [7.671, 9.579, 9.47], [7.991, 0.236, 13.678], [5.354, 0.035, 6.126], [5.181, 9.506, 15.215], [2.321, 7.546, 6.089], [4.179, 7.194, 14.26], [7.098, 1.882, 20.079], [3.429, 3.555, 25.283], [5.874, 7.049, 25.331], [2.593, 3.355, 18.056], [6.194, 5.297, 23.519], [7.311, 0.049, 23.798], [1.773, 1.726, 19.869], [3.473, 5.294, 23.322], [2.261, 8.773, 19.672], [10.118, 7.056, 21.627], [8.728, 8.797, 23.322], [7.312, 3.548, 23.805], [8.682, 7.05, 25.279], [3.428, 0.05, 25.274], [2.062, 7.046, 23.8], [5.869, 0.045, 25.324], [1.005, 7.068, 20.131], [2.311, -0.018, 21.676], [6.432, 6.905, 17.792], [8.951, 8.802, 21.2], [8.531, 5.54, 16.324], [8.676, 0.051, 25.275], [2.335, 7.064, 21.687], [3.317, 5.243, 14.436], [9.976, 5.297, 24.908], [7.577, 7.046, 21.638], [2.063, 3.548, 23.805], [4.727, 8.795, 24.902], [6.193, 1.799, 23.516], [0.948, 8.798, 23.52], [8.886, 1.751, 21.156], [5.157, 5.289, 19.655], [5.873, 3.544, 25.334], [10.061, 3.384, 21.04], [8.721, 1.802, 23.322], [4.725, 5.296, 24.91], [2.059, 0.049, 23.803], [3.472, 1.805, 23.324], [9.031, 5.31, 21.234], [7.314, 7.047, 23.804], [3.404, 1.688, 21.211], [0.944, 5.297, 23.513], [7.533, 8.786, 19.768], [6.818, 3.383, 18.118], [7.559, 3.692, 21.666], [1.17, 3.782, 19.641], [8.68, 3.555, 25.28], [3.476, 8.795, 23.318], [0.942, 1.798, 23.513], [7.59, -0.012, 21.66], [4.829, 7.044, 21.423], [3.644, 3.29, 14.407], [2.373, 5.453, 19.693], [0.944, -0.218, 19.376], [4.856, 3.401, 21.184], [9.975, 8.796, 24.909], [3.719, 5.287, 21.178], [0.624, 7.045, 25.33], [0.618, 0.049, 25.332], [4.724, 1.798, 24.909], [4.809, 0.1, 21.434], [0.623, 3.545, 25.33], [2.33, 3.609, 21.547], [3.432, 7.048, 25.273], [3.665, 8.831, 21.193], [9.974, 1.798, 24.907], [6.274, 7.117, 19.976], [-0.116, 5.433, 19.727], [6.243, -0.093, 19.985], [6.198, 8.796, 23.511], [8.722, 5.299, 23.322], [0.224, 6.908, 14.788], [2.31, 8.907, 15.491], [5.982, 6.617, 13.373], [0.196, 9.675, 17.462], [7.612, 5.328, 19.78], [7.852, 1.836, 17.866], [2.301, 0.349, 17.748], [3.394, 1.751, 17.89], [3.742, 9.32, 14.367], [0.258, 6.91, 17.203], [6.817, 7.47, 15.014], [9.992, 9.484, 14.837], [9.366, 1.673, 18.908], [6.853, 0.355, 17.986], [4.502, 1.437, 19.343], [10.107, 4.085, 14.805], [4.414, 1.737, 16.519], [10.255, 8.589, 19.658], [0.115, 5.226, 16.232], [5.433, 5.231, 15.619], [1.909, 5.186, 15.903], [0.502, 8.554, 16.115], [10.312, 1.536, 14.078], [0.139, 4.127, 17.589], [6.832, 6.158, 16.261], [6.396, 3.812, 20.04], [1.848, 5.658, 13.21], [5.033, 8.782, 19.634], [3.478, 0.649, 13.966], [8.401, 1.958, 16.256], [6.341, 7.72, 12.135]]}, "run_times": ["melt and quench of 2 cells with the learned potential PET-MAD, 64 runs (175 atoms): 2,221 to 6,387 s each on 4 vCPUs (AMD EPYC, Intel Xeon).", "r²SCAN relaxation, 128 runs (175 atoms): 112 to 1,471 s each on 16 vCPUs (AMD EPYC, Intel Xeon).", "HSE06 single point, 4 runs (175 atoms): 628 to 1,194 s each on 16 vCPUs (AMD EPYC, Intel Xeon)."]}